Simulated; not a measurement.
{"kind": "the pinning of a ferroelectric domain wall by a point defect", "material": "GaN", "phase": "wurtzite (P6₃mc), whose non-polar parent has flat hexagonal layers. That phase is assumed, and needn't be the stable one, nor switch in practice", "condition": "on its own relaxed lattice", "wall": "180° wall on (21-30), an IDB* with a kink every 2½ cells, whose step moves those kinks", "defect": "Al in place of Ga, neutral", "site": "at (0.333, 0.667, 0) of the non-polar parent's cell", "method": "Plane-wave PAW DFT at 0 K, with no applied field and no zero-point energy, in our DFT code, whose builds are named with the runs below. The main method is r²SCAN+rVV10, on whose forces the structures were relaxed. The periodic cell has 216 sites and two walls, and is 28 Å long. Its vectors are held at the clean cell's, midway through a step. The defect repeats every 8.4 Å along the wall, one to 87 Å², and every energy is for that area. One wall was put at 8 places, 1.0 Å apart. At each, the defect began on its own site, wherever the switching had carried that, and its diffusion wasn't searched. Deep in a domain the defect lies 8.7 Å or more from either wall. Each time DFT relaxed it, the learned potential PET-MAD then relaxed 11 shaken copies, and DFT tried the lowest other forms that it found, and those from the wall's other places, if any. A wall's stated distance leaves out any slide or lean of under a fifth of a step. At its lowest place, the host's moves and any empty site count from a clean cell whose wall lies only about there, which can shift them by 0.1 Å or more. A climbing elastic band joins each place to the next. It began on the clean wall's path, and on another too where PET-MAD found a lower one from other orders of the moving rows. The values in r²SCAN, PBEsol, LDA and HSE06 are single points on the main method's structures, stretched to each one's own lattice, which tend to agree better than separate relaxations would. Our DFT code's energies are on a shifted 2×2×1 k-mesh, at a cutoff of 540 eV (510 in HSE06). Its search for lower electronic states was on for each of those points, which were closed shells, without spin.", "numerical_checks": "For 55 cases in AlN, GaN and ZnO, a cell of 1.5 or 2 times the area, with longer columns, changed 54 bindings by 0.012 eV on average (7% of their mean size, and 0.15 eV at most, though some under 0.04 eV rose by half or more), and one by 0.22 eV, or 46% (GaN's N vacancy with a charge of +3, which took another form in the wider cell). But the barrier through the defect, less the clean wall's, fell in 46 of the 47 that have one, on average by about 100% of its mean size, and in nine enough to change its sign. For three defects in PbTiO₃, at 2.25 times the area, those two changes were 27% and 87%. For six at HfO₂'s Pbca wall, at twice the area, they were 7% and 104%, and for a charged vacancy the second changed sign. At another of HfO₂'s (010) walls three bindings fell by 8 to 38%, most for a charged vacancy that had held the wall partway through a step. So barriers, and such bindings, hold only for the cell that is named. Other walls of fluorites, and the niobates, hadn't been compared so. In 16 cases VASP's bindings on the same structures differed by 4% on average. Three times as many shaken copies changed none of 15 defects in AlN, HfO₂ and PbTiO₃ by over 1 meV, but shakes can miss a lower form altogether. Only fluorites can have had such starts, and the method says if they did. ", "series": ["The 180° wall on (21-30), an IDB* with a kink every 2½ cells, whose step moves those kinks, in GaN, on its own relaxed lattice, with a defect at (0.333, 0.667, 0) of the non-polar parent's cell, in a supercell of 216 sites, changing the defect"], "lab_check": "No measured barrier or binding energy was found, nor any directly measured wall energy, so those are unchecked. The main method met five of six marks on walls' structure and gap, which were set beforehand. At GaN's (10-10) wall one domain's Ga layers lie 7.5 pm along c from the other's N layers, against a measured 8 ± 1 (7% less), and the wall expands by 4.7 pm, against 0 ± 4, which is the miss (1.7% of the planes' spacing; Labat et al., doi:10.1021/acsnano.5b03857). That plane is lower than (11-20), as is seen. The gap there is unchanged within 0.4%, where luminescence suggests a fall of 0.55% (arXiv:1607.04036). That met its mark only barely, so small changes of a gap shouldn't be trusted. In GaN with 31% Sc, the steps between facing columns are 2% larger for the metals, and 15% smaller for N, than those imaged in a film that its authors modelled at that share (arXiv:2312.08645).", "frame": "The wall lies in the xy plane, with the domain A above it and B below, and a step moves it upwards, so that B grows. From the non-polar parent, A's cations are shifted against its anions towards +x, and B's towards −x, and at a 90° wall both towards +z as well. A row is a line of atoms along x.", "meanings": "The binding energy is how far the lowest of the wall's places lies below the defect deep in the domain that it prefers. It's about zero or negative for a defect that repels the wall. The highest climb is the largest rise from any place to a later one as the wall passes, where steps beyond those calculated are taken to have the clean barrier.", "binding_energy_eV": {"r²SCAN+rVV10": 0.063, "r²SCAN": 0.062, "PBEsol": 0.055, "LDA": 0.06, "HSE06": 0.062}, "energy_deep_in_B_less_that_deep_in_A_eV": {"r²SCAN+rVV10": 0.0, "r²SCAN": 0.0, "PBEsol": 0.0, "LDA": 0.0, "HSE06": 0.0}, "clean_wall's_barrier_eV": {"r²SCAN+rVV10": 1.138, "r²SCAN": 1.135, "PBEsol": 1.095, "LDA": 1.146, "HSE06": 1.137}, "barrier_of_the_step_through_the_defect_upwards_and_downwards_eV": {"r²SCAN+rVV10": [1.275, 1.275], "r²SCAN": [1.271, 1.272], "PBEsol": [1.195, 1.196], "LDA": [1.245, 1.245], "HSE06": [1.266, 1.266]}, "highest_climb_to_pass_the_defect_upwards_and_downwards_eV": {"r²SCAN+rVV10": [1.275, 1.275], "r²SCAN": [1.271, 1.272], "PBEsol": [1.195, 1.196], "LDA": [1.245, 1.245], "HSE06": [1.266, 1.266]}, "agreement": "The methods agree on the sign of the defect's binding energy to the wall, and span 13% of the largest value. The methods agree on the sign of the barrier of the step through the defect, as the mean of its two directions, less the clean wall's, and span 28% of the largest value. The methods agree on the sign of the highest climb to pass the defect, in the harder direction, less the clean wall's barrier, and span 28% of the largest value.", "as_the_wall_passes": {"states": ["defect deep in A", "wall 3.5 Å below the defect", "top of band 1", "wall 2.4 Å below the defect", "top of band 2", "wall 1.4 Å below the defect", "top of band 3", "wall 0.3 Å below the defect", "top of band 4", "wall 0.7 Å above the defect", "top of band 5", "wall 1.7 Å above the defect", "top of band 6", "wall 2.8 Å above the defect", "top of band 7", "wall 3.8 Å above the defect", "defect deep in B"], "energies_eV": {"r²SCAN+rVV10": [0.0, 0.002, 1.133, -0.034, 1.082, -0.04, 1.095, -0.062, 1.213, -0.063, 1.055, -0.06, 1.082, -0.035, 1.116, 0.001, 0.0], "r²SCAN": [0.0, 0.003, 1.131, -0.033, 1.078, -0.04, 1.091, -0.062, 1.209, -0.063, 1.053, -0.059, 1.08, -0.034, 1.114, 0.001, 0.0], "PBEsol": [0.0, 0.001, 1.09, -0.03, 1.044, -0.035, 1.056, -0.054, 1.141, -0.055, 1.021, -0.053, 1.046, -0.03, 1.076, 0.001, 0.0], "LDA": [0.0, 0.001, 1.141, -0.031, 1.09, -0.04, 1.102, -0.06, 1.185, -0.06, 1.07, -0.053, 1.096, -0.031, 1.127, 0.001, 0.0], "HSE06": [0.0, 0.003, 1.134, -0.031, 1.08, -0.041, 1.093, -0.062, 1.204, -0.062, 1.061, -0.055, 1.085, -0.032, 1.118, 0.002, 0.0]}}, "in_r²SCAN+rVV10": {"clean_wall_energy_mJ_per_m2": 390, "single_domain": {"lattice_Å": {"a": 3.177, "c": 5.174}, "change_of_polarisation_as_the_wall_passes_by_Berry_phases_µC_per_cm2": 268.4}, "deep_in_A": {"Al in place of Ga": {"distances_to_the_nearest_counter_ions_Å": [1.89, 1.89, 1.89, 1.9, 3.22], "Bader_charge": 2.5}, "furthest_move_of_a_host_atom": "N, by 0.05 Å"}, "deep_in_B": {"Al in place of Ga": {"distances_to_the_nearest_counter_ions_Å": [1.89, 1.89, 1.89, 1.9, 3.22], "Bader_charge": 2.5}, "furthest_move_of_a_host_atom": "N, by 0.05 Å"}, "at_the_lowest_of_the_wall's_places": {"Al in place of Ga": {"distances_to_the_nearest_counter_ions_Å": [1.86, 1.88, 1.89, 1.91, 3.22], "Bader_charge": 2.5}, "furthest_move_of_a_host_atom": "N, by 0.06 Å"}}, "from_the_last_filled_level_to_the_first_empty_one_on_the_k-mesh_deep_in_A_deep_in_B_and_at_the_lowest_place_eV": {"r²SCAN+rVV10": [3.4, 3.4, 3.4], "HSE06": [4.24, 4.24, 4.24], "with_the_walls_and_no_defect": {"r²SCAN+rVV10": 3.39, "HSE06": 4.23}}, "structure_in_r²SCAN+rVV10": {"about": "The atoms within 3.9 Å of the defect at the lowest of the wall's places, in Å from it.", "atoms": ["Al 0.000 0.000 0.000", "N 0.611 1.725 0.341", "N 0.620 -0.622 -1.667", "N 0.109 -1.216 1.443", "N -1.908 -0.004 -0.020", "Ga -1.876 -1.256 1.471", "Ga -2.559 1.754 0.335", "Ga -0.001 2.968 -1.004", "Ga -0.002 0.567 -3.088", "Ga 2.594 1.746 0.336", "Ga 2.568 -0.635 -1.703", "Ga -2.586 -0.630 -1.711", "Ga -0.002 -2.426 -2.047", "N 3.221 -0.018 -0.003", "Ga 0.699 -3.006 1.133", "Ga 0.691 2.381 2.177", "Ga 0.722 -0.626 3.174", "N 0.635 2.369 -2.750", "N -1.941 2.972 -1.025", "N -1.952 0.569 -3.104", "N 0.076 1.167 3.538", "N -1.946 -2.424 -2.068", "N 0.626 -3.648 -0.701", "Ga 3.288 -1.267 1.483"]}, "run_times": ["r²SCAN+rVV10 relaxation of the unit cell in our DFT code, with starts or steps proposed by the learned potential PET-MAD, and its Berry phases (4 atoms): 25 s on 8 vCPUs (AMD EPYC).", "r²SCAN+rVV10 relaxations and elastic bands of a clean wall in our DFT code, with starts or steps proposed by the learned potential PET-MAD (108 atoms): 1,706 s on 8 vCPUs (AMD EPYC).", "r²SCAN+rVV10 single points in our DFT code, with a search for lower electronic states (108 atoms): 219 s on 8 vCPUs (AMD EPYC).", "r²SCAN+rVV10 relaxations and elastic bands of the clean wall in the defect's cell, in our DFT code, with starts or steps proposed by the learned potential PET-MAD (216 atoms): 3,558 s on 32 vCPUs (AMD EPYC).", "r²SCAN+rVV10 relaxations of the defect with the wall at one place, in our DFT code, with starts or steps proposed by the learned potential PET-MAD, 10 runs (216 atoms): 172 to 246 s each on 16 vCPUs (AMD EPYC, Intel Xeon).", "r²SCAN+rVV10 relaxations in our DFT code, where the defect's forms at the wall's places differed, from each other's: 10 s on 16 vCPUs (AMD EPYC).", "r²SCAN+rVV10 elastic bands of one step of the wall, in our DFT code, with starts or steps proposed by the learned potential PET-MAD, 7 runs (216 atoms): 1,053 to 1,394 s each on 16 vCPUs (AMD EPYC).", "r²SCAN+rVV10 single points in our DFT code, with a search for lower electronic states, 2 runs (216 atoms): 608 to 1,360 s each on 16 vCPUs (AMD EPYC).", "r²SCAN relaxation of the unit cell in our DFT code, with starts or steps proposed by the learned potential PET-MAD, and its Berry phases (4 atoms): 25 s on 8 vCPUs (AMD EPYC).", "r²SCAN single points in our DFT code, with a search for lower electronic states, 2 runs (216 atoms): 405 to 1,261 s each on 16 vCPUs (AMD EPYC).", "PBEsol relaxation of the unit cell in our DFT code, with starts or steps proposed by the learned potential PET-MAD, and its Berry phases (4 atoms): 22 s on 8 vCPUs (AMD EPYC).", "PBEsol single points in our DFT code, with a search for lower electronic states, 2 runs (216 atoms): 394 to 824 s each on 16 vCPUs (AMD EPYC).", "LDA relaxation of the unit cell in our DFT code, with starts or steps proposed by the learned potential PET-MAD, and its Berry phases (4 atoms): 28 s on 8 vCPUs (AMD EPYC).", "LDA single points in our DFT code, with a search for lower electronic states, 2 runs (216 atoms): 319 to 812 s each on 16 vCPUs (AMD EPYC).", "HSE06 relaxation of the unit cell in our DFT code, with starts or steps proposed by the learned potential PET-MAD (4 atoms): 28 s on 8 vCPUs (AMD EPYC).", "HSE06 single points in our DFT code, with a search for lower electronic states, 2 runs (216 atoms): 190 to 379 s each on one H200."]}